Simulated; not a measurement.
{"formula": "V2GeC", "space_group": "P6_3/mmc", "property": "optical phonons", "units": {"highest phonon at Γ without LO–TO splitting": "cm⁻¹", "highest phonon at Γ with LO–TO splitting": "cm⁻¹"}, "notes": ["The starting structure is a calculated one from the Materials Project, with 8 atoms in the primitive cell.", "Each ground state has the lowest of a few collinear magnetic orders, which needn't be the real crystal's.", "A method without structure_from relaxed the crystal itself. Its time sums all of its runs on this crystal, with any search of magnetic orders. A method with structure_from starts from that ground state, whose runs its time leaves out, and so does one with relaxed_again_from, which then relaxes the crystal by its own method. Runs on elements and free atoms, which many crystals share, are mostly left out too. Machines differ, so like runs' times can differ severalfold. K-points are counted before symmetry."], "calculated": {"learned potentials": [{"method": "PET-MAD, harmonic, on a structure that the potential relaxed and DFT didn't", "program": "the learned potential PET-MAD", "relaxed_again_from": "r²SCAN", "calculation": "harmonic phonons in a learned potential", "values": {"highest phonon at Γ without LO–TO splitting": 663}, "vCPU_hours": 0.044, "longest_run": "phonopy, phonon dispersion from given force constants (8 atoms): 2 s on 4 vCPUs (Intel Xeon)"}, {"method": "PET-OMAD, harmonic, on a structure that the potential relaxed and DFT didn't", "program": "the learned potential PET-OMAD", "relaxed_again_from": "r²SCAN", "calculation": "harmonic phonons in a learned potential", "values": {"highest phonon at Γ without LO–TO splitting": 698}, "vCPU_hours": 0.039, "longest_run": "phonopy, phonon spectrum and thermal properties from given force constants (8 atoms): 2 s on 4 vCPUs (Intel Xeon)"}, {"method": "PET-OMat, harmonic, on a structure that the potential relaxed and DFT didn't", "program": "the learned potential PET-OMat", "relaxed_again_from": "r²SCAN", "calculation": "harmonic phonons in a learned potential", "values": {"highest phonon at Γ without LO–TO splitting": 651}, "vCPU_hours": 0.041, "longest_run": "phonopy, phonon spectrum and thermal properties from given force constants (8 atoms): 1 s on 4 vCPUs (Intel Xeon)"}], "the local density approximation": [{"method": "LDA", "program": "our DFT code", "structure_from": "LDA", "calculation": "lattice dynamics at Γ", "qualified_as": {"highest phonon at Γ with LO–TO splitting": "the same as without the splitting, since it is a metal in LDA"}, "values": {"highest phonon at Γ without LO–TO splitting": 713, "highest phonon at Γ with LO–TO splitting": 713}, "vCPU_hours": 0.27, "longest_run": "Our DFT code, LDA DFPT Γ-point phonons with their ground state (8 atoms, 1,445 k-points): 60 s on 16 vCPUs (AMD EPYC)"}], "GGAs": [{"method": "AM05", "program": "VASP 6.6.1", "structure_from": "AM05", "calculation": "lattice dynamics at Γ", "qualified_as": {"highest phonon at Γ with LO–TO splitting": "the same as without the splitting, since it is a metal in AM05"}, "values": {"highest phonon at Γ without LO–TO splitting": 707, "highest phonon at Γ with LO–TO splitting": 707}}, {"method": "BLYP", "program": "our DFT code", "structure_from": "BLYP", "calculation": "lattice dynamics at Γ", "qualified_as": {"highest phonon at Γ with LO–TO splitting": "the same as without the splitting, since it is a metal in BLYP"}, "values": {"highest phonon at Γ without LO–TO splitting": 624, "highest phonon at Γ with LO–TO splitting": 624}, "vCPU_hours": 0.34, "longest_run": "Our DFT code, BLYP DFPT Γ-point phonons with their ground state (8 atoms, 1,024 k-points): 77 s on 16 vCPUs (Intel Xeon)"}, {"method": "PBE", "program": "our DFT code", "structure_from": "PBE", "calculation": "lattice dynamics at Γ", "qualified_as": {"highest phonon at Γ with LO–TO splitting": "the same as without the splitting, since it is a metal in PBE"}, "values": {"highest phonon at Γ without LO–TO splitting": 673, "highest phonon at Γ with LO–TO splitting": 673}, "vCPU_hours": 0.17, "longest_run": "Our DFT code, PBE DFPT Γ-point phonons with their ground state (8 atoms, 1,024 k-points): 39 s on 16 vCPUs (AMD EPYC)"}, {"method": "PBEsol", "program": "our DFT code", "structure_from": "PBEsol", "calculation": "lattice dynamics at Γ", "qualified_as": {"highest phonon at Γ with LO–TO splitting": "the same as without the splitting, since it is a metal in PBEsol"}, "values": {"highest phonon at Γ without LO–TO splitting": 700, "highest phonon at Γ with LO–TO splitting": 700}, "vCPU_hours": 0.2, "longest_run": "Our DFT code, PBEsol DFPT Γ-point phonons with their ground state (8 atoms, 1,156 k-points): 46 s on 16 vCPUs (AMD EPYC)"}, {"method": "PBEsol, harmonic, on the crystal relaxed again in that", "program": "our DFT code", "relaxed_again_from": "r²SCAN", "calculation": "harmonic phonons", "values": {"highest phonon at Γ without LO–TO splitting": 700}, "vCPU_hours": 8.1, "longest_run": "Our DFT code, PBEsol single point (48 atoms, 200 k-points): 3.1 min on 16 vCPUs (Intel Xeon)"}, {"method": "revPBE", "program": "our DFT code", "structure_from": "revPBE", "calculation": "lattice dynamics at Γ", "qualified_as": {"highest phonon at Γ with LO–TO splitting": "the same as without the splitting, since it is a metal in revPBE"}, "values": {"highest phonon at Γ without LO–TO splitting": 664, "highest phonon at Γ with LO–TO splitting": 664}, "vCPU_hours": 0.35, "longest_run": "Our DFT code, revPBE DFPT Γ-point phonons with their ground state (8 atoms, 1,024 k-points): 78 s on 16 vCPUs (AMD EPYC)"}, {"method": "RPBE", "program": "our DFT code", "structure_from": "RPBE", "calculation": "lattice dynamics at Γ", "qualified_as": {"highest phonon at Γ with LO–TO splitting": "the same as without the splitting, since it is a metal in RPBE"}, "values": {"highest phonon at Γ without LO–TO splitting": 660, "highest phonon at Γ with LO–TO splitting": 660}, "vCPU_hours": 0.25, "longest_run": "Our DFT code, RPBE DFPT Γ-point phonons with their ground state (8 atoms, 1,024 k-points): 56 s on 16 vCPUs (AMD EPYC)"}], "GGAs with dispersion forces": [{"method": "BEEF-vdW", "program": "VASP 6.6.1", "structure_from": "BEEF-vdW", "calculation": "lattice dynamics at Γ", "qualified_as": {"highest phonon at Γ with LO–TO splitting": "the same as without the splitting, since it is a metal in BEEF-vdW"}, "values": {"highest phonon at Γ without LO–TO splitting": 670, "highest phonon at Γ with LO–TO splitting": 670}}, {"method": "optB86b-vdW", "program": "VASP 6.6.1", "structure_from": "optB86b-vdW", "calculation": "lattice dynamics at Γ", "qualified_as": {"highest phonon at Γ with LO–TO splitting": "the same as without the splitting, since it is a metal in optB86b-vdW"}, "values": {"highest phonon at Γ without LO–TO splitting": 682, "highest phonon at Γ with LO–TO splitting": 682}}, {"method": "optB88-vdW", "program": "VASP 6.6.1", "structure_from": "optB88-vdW", "calculation": "lattice dynamics at Γ", "qualified_as": {"highest phonon at Γ with LO–TO splitting": "the same as without the splitting, since it is a metal in optB88-vdW"}, "values": {"highest phonon at Γ without LO–TO splitting": 664, "highest phonon at Γ with LO–TO splitting": 664}}, {"method": "PBE+D3", "program": "our DFT code", "structure_from": "PBE+D3", "calculation": "lattice dynamics at Γ", "qualified_as": {"highest phonon at Γ with LO–TO splitting": "the same as without the splitting, since it is a metal in PBE+D3"}, "values": {"highest phonon at Γ without LO–TO splitting": 696, "highest phonon at Γ with LO–TO splitting": 696}, "vCPU_hours": 0.19, "longest_run": "Our DFT code, PBE+D3 DFPT Γ-point phonons with their ground state (8 atoms, 1,156 k-points): 42 s on 16 vCPUs (AMD EPYC)"}, {"method": "rev-vdW-DF2", "program": "VASP 6.6.1", "structure_from": "rev-vdW-DF2", "calculation": "lattice dynamics at Γ", "qualified_as": {"highest phonon at Γ with LO–TO splitting": "the same as without the splitting, since it is a metal in rev-vdW-DF2"}, "values": {"highest phonon at Γ without LO–TO splitting": 680, "highest phonon at Γ with LO–TO splitting": 680}}, {"method": "revPBE+D3", "program": "our DFT code", "structure_from": "revPBE+D3", "calculation": "lattice dynamics at Γ", "qualified_as": {"highest phonon at Γ with LO–TO splitting": "the same as without the splitting, since it is a metal in revPBE+D3"}, "values": {"highest phonon at Γ without LO–TO splitting": 709, "highest phonon at Γ with LO–TO splitting": 709}, "vCPU_hours": 0.19, "longest_run": "Our DFT code, revPBE+D3 DFPT Γ-point phonons with their ground state (8 atoms, 1,156 k-points): 42 s on 16 vCPUs (AMD EPYC)"}, {"method": "rVV10", "program": "VASP 6.6.1", "structure_from": "rVV10", "calculation": "lattice dynamics at Γ", "qualified_as": {"highest phonon at Γ with LO–TO splitting": "the same as without the splitting, since it is a metal in rVV10"}, "values": {"highest phonon at Γ without LO–TO splitting": 656, "highest phonon at Γ with LO–TO splitting": 656}}, {"method": "vdW-DF-cx", "program": "VASP 6.6.1", "structure_from": "vdW-DF-cx", "calculation": "lattice dynamics at Γ", "qualified_as": {"highest phonon at Γ with LO–TO splitting": "the same as without the splitting, since it is a metal in vdW-DF-cx"}, "values": {"highest phonon at Γ without LO–TO splitting": 690, "highest phonon at Γ with LO–TO splitting": 690}}, {"method": "vdW-DF2", "program": "VASP 6.6.1", "structure_from": "vdW-DF2", "calculation": "lattice dynamics at Γ", "qualified_as": {"highest phonon at Γ with LO–TO splitting": "the same as without the splitting, since it is a metal in vdW-DF2"}, "values": {"highest phonon at Γ without LO–TO splitting": 606, "highest phonon at Γ with LO–TO splitting": 606}}, {"method": "vdW-DF3-opt2", "program": "VASP 6.6.1", "structure_from": "vdW-DF3-opt2", "calculation": "lattice dynamics at Γ", "qualified_as": {"highest phonon at Γ with LO–TO splitting": "the same as without the splitting, since it is a metal in vdW-DF3-opt2"}, "values": {"highest phonon at Γ without LO–TO splitting": 683, "highest phonon at Γ with LO–TO splitting": 683}}], "meta-GGAs": [{"method": "LAK", "program": "VASP 6.6.1", "structure_from": "LAK", "calculation": "lattice dynamics at Γ", "qualified_as": {"highest phonon at Γ with LO–TO splitting": "the same as without the splitting, since it is a metal in LAK"}, "values": {"highest phonon at Γ without LO–TO splitting": 661, "highest phonon at Γ with LO–TO splitting": 661}}, {"method": "MS2", "program": "VASP 6.6.1", "structure_from": "MS2", "calculation": "lattice dynamics at Γ", "qualified_as": {"highest phonon at Γ with LO–TO splitting": "the same as without the splitting, since it is a metal in MS2"}, "values": {"highest phonon at Γ without LO–TO splitting": 679, "highest phonon at Γ with LO–TO splitting": 679}}, {"method": "OFR2", "program": "VASP 6.6.1", "structure_from": "OFR2", "calculation": "lattice dynamics at Γ", "qualified_as": {"highest phonon at Γ with LO–TO splitting": "the same as without the splitting, since it is a metal in OFR2"}, "values": {"highest phonon at Γ without LO–TO splitting": 666, "highest phonon at Γ with LO–TO splitting": 666}}, {"method": "revTPSS", "program": "VASP 6.6.1", "structure_from": "revTPSS", "calculation": "lattice dynamics at Γ", "qualified_as": {"highest phonon at Γ with LO–TO splitting": "the same as without the splitting, since it is a metal in revTPSS"}, "values": {"highest phonon at Γ without LO–TO splitting": 697, "highest phonon at Γ with LO–TO splitting": 697}}, {"method": "r²SCAN", "program": "our DFT code", "structure_from": "r²SCAN", "calculation": "lattice dynamics at Γ", "qualified_as": {"highest phonon at Γ with LO–TO splitting": "the same as without the splitting, since it is a metal in r²SCAN"}, "values": {"highest phonon at Γ without LO–TO splitting": 665, "highest phonon at Γ with LO–TO splitting": 665}, "vCPU_hours": 0.66, "longest_run": "Our DFT code, r²SCAN DFPT Γ-point phonons with their ground state (8 atoms, 1,024 k-points): 2.5 min on 16 vCPUs (AMD EPYC)"}, {"method": "r²SCAN+D3", "program": "our DFT code", "structure_from": "r²SCAN+D3", "calculation": "lattice dynamics at Γ", "qualified_as": {"highest phonon at Γ with LO–TO splitting": "the same as without the splitting, since it is a metal in r²SCAN+D3"}, "values": {"highest phonon at Γ without LO–TO splitting": 676, "highest phonon at Γ with LO–TO splitting": 676}, "vCPU_hours": 0.7, "longest_run": "Our DFT code, r²SCAN+D3 DFPT Γ-point phonons with their ground state (8 atoms, 1,445 k-points): 2.6 min on 16 vCPUs (AMD EPYC)"}, {"method": "r²SCAN+D4", "program": "our DFT code", "structure_from": "r²SCAN+D4", "calculation": "lattice dynamics at Γ", "qualified_as": {"highest phonon at Γ with LO–TO splitting": "the same as without the splitting, since it is a metal in r²SCAN+D4"}, "values": {"highest phonon at Γ without LO–TO splitting": 671, "highest phonon at Γ with LO–TO splitting": 671}, "vCPU_hours": 0.21, "longest_run": "Our DFT code, r²SCAN+D4 finite-difference Γ-point phonons with their ground state (8 atoms, 1,156 k-points): 48 s on 16 vCPUs (AMD EPYC)"}, {"method": "r²SCAN+rVV10", "program": "our DFT code", "structure_from": "r²SCAN+rVV10", "calculation": "lattice dynamics at Γ", "qualified_as": {"highest phonon at Γ with LO–TO splitting": "the same as without the splitting, since it is a metal in r²SCAN+rVV10"}, "values": {"highest phonon at Γ without LO–TO splitting": 671, "highest phonon at Γ with LO–TO splitting": 671}, "vCPU_hours": 0.29, "longest_run": "Our DFT code, r²SCAN+rVV10 finite-difference Γ-point phonons with their ground state (8 atoms, 1,156 k-points): 65 s on 16 vCPUs (AMD EPYC)"}, {"method": "r²SCAN, harmonic", "program": "our DFT code", "structure_from": "r²SCAN", "calculation": "harmonic phonons", "qualified_as": {"highest phonon at Γ with LO–TO splitting": "the same as without the splitting, since it is a metal in r²SCAN"}, "values": {"highest phonon at Γ without LO–TO splitting": 665, "highest phonon at Γ with LO–TO splitting": 665}, "vCPU_hours": 18, "longest_run": "Our DFT code, r²SCAN single point (32 atoms, 256 k-points): 6.6 min on 16 vCPUs (Intel Xeon)"}, {"method": "r²SCAN-L", "program": "VASP 6.6.1", "structure_from": "r²SCAN-L", "calculation": "lattice dynamics at Γ", "qualified_as": {"highest phonon at Γ with LO–TO splitting": "the same as without the splitting, since it is a metal in r²SCAN-L"}, "values": {"highest phonon at Γ without LO–TO splitting": 655, "highest phonon at Γ with LO–TO splitting": 655}}, {"method": "SCAN", "program": "VASP 6.6.1", "structure_from": "SCAN", "calculation": "lattice dynamics at Γ", "qualified_as": {"highest phonon at Γ with LO–TO splitting": "the same as without the splitting, since it is a metal in SCAN"}, "values": {"highest phonon at Γ without LO–TO splitting": 675, "highest phonon at Γ with LO–TO splitting": 675}}], "hybrid functionals": [{"method": "HSE06", "program": "our DFT code", "structure_from": "HSE06", "calculation": "lattice dynamics at Γ", "magnetic_order_of_its_ground_state": "ferromagnetic, too faint to trust", "qualified_as": {"highest phonon at Γ with LO–TO splitting": "the same as without the splitting, since it is a metal in HSE06"}, "values": {"highest phonon at Γ without LO–TO splitting": 674, "highest phonon at Γ with LO–TO splitting": 674}, "vCPU_hours": 17, "longest_run": "Our DFT code, HSE06 finite-difference Γ-point phonons with their ground state (8 atoms, 1,445 k-points, spin-polarised): 33 min on 32 vCPUs (AMD EPYC)"}, {"method": "HSE06+D3", "program": "our DFT code", "structure_from": "HSE06+D3", "calculation": "lattice dynamics at Γ", "qualified_as": {"highest phonon at Γ with LO–TO splitting": "the same as without the splitting, since it is a metal in HSE06+D3"}, "values": {"highest phonon at Γ without LO–TO splitting": 711, "highest phonon at Γ with LO–TO splitting": 711}, "vCPU_hours": 9.5, "longest_run": "Our DFT code, HSE06+D3 finite-difference Γ-point phonons with their ground state (8 atoms, 1,445 k-points): 18 min on 32 vCPUs (AMD EPYC)"}, {"method": "HSEsol", "program": "our DFT code", "structure_from": "HSEsol", "calculation": "lattice dynamics at Γ", "qualified_as": {"highest phonon at Γ with LO–TO splitting": "the same as without the splitting, since it is a metal in HSEsol"}, "values": {"highest phonon at Γ without LO–TO splitting": 691, "highest phonon at Γ with LO–TO splitting": 691}, "vCPU_hours": 7.1, "longest_run": "Our DFT code, HSEsol finite-difference Γ-point phonons with their ground state (8 atoms, 1,445 k-points): 13 min on 32 vCPUs (AMD EPYC)"}, {"method": "PBE0", "program": "our DFT code", "structure_from": "PBE0", "calculation": "lattice dynamics at Γ", "qualified_as": {"highest phonon at Γ with LO–TO splitting": "the same as without the splitting, since it is a metal in PBE0"}, "values": {"highest phonon at Γ without LO–TO splitting": 684, "highest phonon at Γ with LO–TO splitting": 684}, "vCPU_hours": 13, "longest_run": "Our DFT code, PBE0 finite-difference Γ-point phonons with their ground state (8 atoms, 1,445 k-points): 24 min on 32 vCPUs (AMD EPYC)"}]}, "without_a_value": [{"methods": ["lattice dynamics at Γ, on B3LYP in our DFT code", "lattice dynamics at Γ, on r²SCANh in our DFT code", "the dielectric response, on B3LYP in our DFT code", "the dielectric response, on r²SCANh in our DFT code"], "why": "Our set-up doesn't run it: It has no ground state to start from. The electrons did not reach self-consistency."}, {"methods": ["lattice dynamics at Γ, on r²SCAN0 in our DFT code"], "why": "It gave no result. It was stopped before it finished."}, {"methods": ["lattice dynamics at Γ, on PBE+U in our DFT code", "the dielectric response, on PBE+U in our DFT code"], "why": "Our set-up doesn't run it: It has no ground state to start from. PBE+U's Hubbard U and elements' energies were fitted to oxides, and don't hold in an alloy."}, {"methods": ["the dielectric response, on r²SCAN in our DFT code"], "why": "Our set-up doesn't run it: A permittivity needs an insulator, and this crystal has no gap, or almost none. That goes by its ground state in r²SCAN, and not by the real crystal."}, {"methods": ["the dielectric response, on HSE06 in our DFT code"], "why": "Our set-up doesn't run it: A permittivity needs an insulator, and this crystal has no gap, or almost none. That goes by its ground state in HSE06, and not by the real crystal."}, {"methods": ["the dielectric response, on HSE06+D3 in our DFT code"], "why": "Our set-up doesn't run it: A permittivity needs an insulator, and this crystal has no gap, or almost none. That goes by its ground state in HSE06+D3, and not by the real crystal."}, {"methods": ["the dielectric response, on HSEsol in our DFT code"], "why": "Our set-up doesn't run it: A permittivity needs an insulator, and this crystal has no gap, or almost none. That goes by its ground state in HSEsol, and not by the real crystal."}, {"methods": ["the dielectric response, on PBE0 in our DFT code"], "why": "Our set-up doesn't run it: A permittivity needs an insulator, and this crystal has no gap, or almost none. That goes by its ground state in PBE0, and not by the real crystal."}, {"methods": ["the dielectric response, on r²SCAN0 in our DFT code"], "why": "Our set-up doesn't run it: A permittivity needs an insulator, and this crystal has no gap, or almost none. That goes by its ground state in r²SCAN0, and not by the real crystal."}, {"methods": ["the dielectric response, on LDA in our DFT code"], "why": "Our set-up doesn't run it: A permittivity needs an insulator, and this crystal has no gap, or almost none. That goes by its ground state in LDA, and not by the real crystal."}, {"methods": ["the dielectric response, on PBEsol in our DFT code"], "why": "Our set-up doesn't run it: A permittivity needs an insulator, and this crystal has no gap, or almost none. That goes by its ground state in PBEsol, and not by the real crystal."}, {"methods": ["the dielectric response, on RPBE in our DFT code"], "why": "Our set-up doesn't run it: A permittivity needs an insulator, and this crystal has no gap, or almost none. That goes by its ground state in RPBE, and not by the real crystal."}, {"methods": ["the dielectric response, on revPBE in our DFT code"], "why": "Our set-up doesn't run it: A permittivity needs an insulator, and this crystal has no gap, or almost none. That goes by its ground state in revPBE, and not by the real crystal."}, {"methods": ["the dielectric response, on BLYP in our DFT code"], "why": "Our set-up doesn't run it: A permittivity needs an insulator, and this crystal has no gap, or almost none. That goes by its ground state in BLYP, and not by the real crystal."}, {"methods": ["the dielectric response, on revPBE+D3 in our DFT code"], "why": "Our set-up doesn't run it: A permittivity needs an insulator, and this crystal has no gap, or almost none. That goes by its ground state in revPBE+D3, and not by the real crystal."}, {"methods": ["the dielectric response, on r²SCAN+rVV10 in our DFT code"], "why": "Our set-up doesn't run it: A permittivity needs an insulator, and this crystal has no gap, or almost none. That goes by its ground state in r²SCAN+rVV10, and not by the real crystal."}, {"methods": ["the dielectric response, on r²SCAN+D3 in our DFT code"], "why": "Our set-up doesn't run it: A permittivity needs an insulator, and this crystal has no gap, or almost none. That goes by its ground state in r²SCAN+D3, and not by the real crystal."}, {"methods": ["the dielectric response, on r²SCAN+D4 in our DFT code"], "why": "Our set-up doesn't run it: A permittivity needs an insulator, and this crystal has no gap, or almost none. That goes by its ground state in r²SCAN+D4, and not by the real crystal."}, {"methods": ["the dielectric response, on PBE in our DFT code"], "why": "Our set-up doesn't run it: A permittivity needs an insulator, and this crystal has no gap, or almost none. That goes by its ground state in PBE, and not by the real crystal."}, {"methods": ["the dielectric response, on PBE+D3 in our DFT code"], "why": "Our set-up doesn't run it: A permittivity needs an insulator, and this crystal has no gap, or almost none. That goes by its ground state in PBE+D3, and not by the real crystal."}]}